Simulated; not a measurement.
{"formula": "Ti3Rh5", "space_group": "Cmmm", "property": "plasma frequency and Fermi velocity", "method": {"name": "r²SCAN", "program": "The DFT code and BoltzTraP2 26.3.1", "known_error": "In our tests on 28 metals, its plasma frequencies missed the measured ones by 13% in the median and were mostly too high, most of all in the magnets Fe and FeSn, at 1.7 and 2.6 times the measured."}, "notes": ["BoltzTraP2 interpolated the bands from 283 irreducible k-points. The sums over the Fermi surface are at 300 K, without spin–orbit coupling. The plasma frequency is Drude's, unscreened. All electrons are taken to have one mean free path λ, which isn't calculated. Correlations that make electrons heavier are left out."], "structure": {"cell": {"a": 7.012, "b": 8.136, "c": 4.027}, "sites": [["Ti", "2a", 0, 0, 0], ["Ti", "4j", 0, 0.2915, 0.5], ["Rh", "2b", 0.5, 0, 0], ["Rh", "4e", 0.25, 0.25, 0], ["Rh", "4h", 0.2136, 0, 0.5]], "relaxed_in": "r²SCAN", "starting_structure": "a calculated one from the Alexandria database"}, "values": {"plasma_frequency_eV": 3.56, "rms_fermi_velocity_1e5_m_per_s": 3.68, "resistivity_times_mean_free_path_1e-16_ohm_m2": 15.6, "lowest_plasma_frequency_eV": 3.32, "highest_plasma_frequency_eV": 3.88, "resistivity_times_mean_free_path_along_best_axis_1e-16_ohm_m2": 12.9, "resistivity_times_mean_free_path_along_worst_axis_1e-16_ohm_m2": 17.8}, "ground_state": {"method": "r²SCAN", "program": "dft", "energy_above_hull_meV_per_atom": 17, "magnetic_order": "none"}, "notes_on_the_results": {"notes": ["The plasma frequency is 3.88 eV along b, 3.44 along c and 3.32 along a, with a root mean square of 3.56. On their own k-mesh, these sums have 0.51 states per eV and atom at the Fermi level.", "The resistivity times λ is 12.9 × 10⁻¹⁶ Ω m² along b, 16.9 along c and 17.8 along a, with a harmonic mean of 15.6.", "The remaining notes are on the crystal's structure and ground state.", "The crystal lies 17 meV per atom above another structure of this formula, a measured one (COD 1523696) in space group Pbam."]}, "run_times": {"this_property": ["r²SCAN single point with band energies (8 atoms, 384 k-points, bands at 128 k-points): 21 s on 4 vCPUs (Intel Xeon).", "r²SCAN single point with band energies, 2 runs (8 atoms, 384 k-points): 8 s (bands at 283 k-points) and 9 s (bands at 320 k-points) on 16 vCPUs (AMD EPYC).", "BoltzTraP2, band interpolation and Boltzmann transport, 2 runs (8 atoms, 6 bands): 4 s (128 irreducible k-points) and 4 s (283 irreducible k-points) on 4 vCPUs (Intel Xeon).", "Together these used 6.5 vCPU-minutes."]}}